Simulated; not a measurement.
{"formula": "CsCa3Cu4Cl12", "space_group": "R32", "property": "relaxed structure and formation energy", "method": {"name": "r²SCAN+U+rVV10 (U = 3 eV on Cu)", "program": "dft", "known_error": "On oxides, oxysalts and halides of mono- and divalent Cu in our tests, each left out of the fit of its elements' energies, it missed measured formation enthalpies by 0.02 eV per atom on average. Its competing phases and elements may have used any of our builds. Put on one zero, their energies agreed within 0.13 meV per atom in nine of ten, but about one magnetic run in fifty ended in another state."}, "notes": ["A learned potential took the relaxation's first steps, and DFT finished it. No distortion of lower symmetry was looked for, except any that an order of spins or orbitals brings, so the crystal may be unstable against one.", "The hull is built from a list of measured and predicted phases of these elements, in the same method. Most of those were relaxed by a learned potential and then loosely by DFT, which in a few left the potential's cell as it was.", "The energies of the metals with a U, and of O₂, F₂ and Cl₂, each have a shift that is fitted to measured formation enthalpies.", "The states at the Fermi level are averaged over about 0.1 eV.", "A label such as Cu1 counts that element's sites, in the structure's order.", "The formation energy is relative to bcc Cs, fcc Ca, Cu's fitted energy and Cl₂'s fitted energy.", "Our list of phases has no other structure of this formula, so none was compared.", "r²SCAN+U+rVV10 can choose the wrong magnetic order, or give one to a crystal that really has none."], "caution": "Some of these results are doubtful; see the notes after them.", "structure": {"cell": {"a": 14.104, "c": 9.932}, "sites": [["Cs", "3a", 0, 0, 0], ["Ca", "9d", 0.5642, 0, 0], ["Cu", "3b", 0, 0, 0.5], ["Cu", "9e", 0.4259, 0, 0.5], ["Cl", "9e", 0.5871, 0, 0.5], ["Cl", "9e", 0.8418, 0, 0.5], ["Cl", "18f", 0.052, 0.2222, 0.1811]], "relaxed_in": "r²SCAN+U+rVV10 (U = 3 eV on Cu)", "before_relaxation": {"source": "a calculated one from the Alexandria database", "space_group": "R32", "cell": {"a": 14.015, "c": 10.784}, "sites": [["Cs", "3a", 0, 0, 0], ["Ca", "9d", 0.5647, 0, 0], ["Cu", "3b", 0, 0, 0.5], ["Cu", "9e", 0.4252, 0, 0.5], ["Cl", "9e", 0.5915, 0, 0.5], ["Cl", "9e", 0.8401, 0, 0.5], ["Cl", "18f", 0.043, 0.2094, 0.2029]]}}, "values": {"formation_energy_eV_per_atom": -1.705, "energy_above_hull_meV_per_atom": 100, "band_gap_eV": 0.0, "states_at_fermi_level_per_eV_per_atom": 0.66, "unenhanced_sommerfeld_coefficient_mJ_per_K2_per_mol_of_atoms": 1.56, "density_g_per_cm3": 2.72, "volume_Å3_per_atom": 28.52, "magnetic_order": "ferromagnetic", "kind_of_order_is_decided_in_this_method": false, "net_moment_μB_per_formula_unit": 1.0, "dimensions_of_bonding": 3, "is_polar": false, "nearest_neighbours_Å": {"Cu–Cl": 2.19, "Ca–Cl": 2.67, "Cs–Cl": 3.36}, "neighbours": {"Cs": "6 Cl at 3.36 Å", "Ca": "6 Cl (2 at 2.67, 2 at 2.71 and 2 at 2.78 Å) [CaCl₆ octahedron, angles 82 to 99°]", "Cu1 and Cu2": "3 Cl at 2.19 to 2.27 Å [CuCl₃ trigonal plane]", "Cl1 and Cl2": "1 Cu at 2.23 to 2.27 Å and 2 Ca at 2.71 to 2.78 Å", "Cl3": "1 Cu at 2.19 Å, 1 Ca at 2.67 Å and 1 Cs at 3.36 Å"}, "lowest_mixture_of_other_formulas": [{"formula": "CuCl", "space_group": "F-43m", "share_of_atoms": 0.3, "formation_energy_eV_per_atom": -0.718, "structure_is_from": "the Materials Project"}, {"formula": "CaCl2", "space_group": "Pbca", "share_of_atoms": 0.3, "formation_energy_eV_per_atom": -2.734, "structure_is_by_analogy": true}, {"formula": "CsCaCl3", "space_group": "I4/mcm", "share_of_atoms": 0.25, "formation_energy_eV_per_atom": -2.624, "structure_is_from": "the Materials Project"}, {"formula": "CuCl2", "space_group": "C2/m", "share_of_atoms": 0.15, "formation_energy_eV_per_atom": -0.754, "structure_is_from": "the Materials Project"}], "energy_above_that_mixture_meV_per_atom": 100}, "notes_on_the_results": {"notes": ["Through its 6 Cl, Ca shares edges with 2 Ca, and corners with 6 Cu. Through its 3 Cl, Cu1 shares corners with 6 Ca. Through its 3 Cl, Cu2 shares corners with 4 Ca. That count leaves out Cs.", "The CaCl₂ in the mixture lies 10 meV per atom below a measured form, which is in space group Pnnm (COD 1011280).", "The magnetic order is undecided, since the lowest states are too close to rank with confidence.", "Occupations of the d shells' natural orbitals, out of 1 for each spin, with U = 3 eV on Cu: Cu1, majority 1.00 × 2, 0.99 × 2, 0.98 and minority 1.00 × 2, 0.98, 0.97 × 2; Cu2, majority 1.00 × 2, 0.99 × 2, 0.98 and minority 1.00 × 2, 0.99 × 2, 0.78.", "The electrons with a U may settle in several states, and this is the lowest that a search found in this cell.", "Its Fermi level lies less than 0.1 eV below a gap of about 3.8 eV, with 1 hole between them for every 20 atoms. A functional without exact exchange, or a high symmetry, can spread out a carrier that the real crystal traps.", "The crystal comes out as a metal with its U, which suits insulators: a U favours moments, and an order of charges or orbitals that would open a gap can be missed."]}, "run_times": {"relaxation_and_ground_state": ["The learned potential PET-MAD, first guess at the structure, which DFT may not use (20 atoms): 11 s on 4 vCPUs (AMD EPYC).", "r²SCAN+U+rVV10 single point, 6 runs (20 atoms): from 52 s (28 k-points, light settings) to 74 s (28 k-points, spin-polarised, light settings) on 4 vCPUs (Intel Xeon), summing to 6.1 min.", "r²SCAN+U+rVV10 single point, 15 runs (spin-polarised): from 15 s (20 atoms, 28 k-points, light settings) to 3.7 min (40 atoms, 108 k-points) on 16 vCPUs, summing to 14 min.", "r²SCAN+U+rVV10 relaxation, 3 runs (spin-polarised): from 89 s (40 atoms, 50 k-points, 2 steps) to 2.3 min (40 atoms, 50 k-points, 8 steps) on 16 vCPUs (Intel Xeon), summing to 5.3 min.", "r²SCAN+U+rVV10 search for the lowest filling of the orbitals (20 atoms, 4 k-points, spin-polarised, light settings): 4.3 min on 4 vCPUs (Intel Xeon).", "r²SCAN+U+rVV10 single point with band energies, 2 runs (20 atoms, 6×6×6 k-mesh, spin-polarised): 43 s (bands at 66 k-points) and 2.2 min (bands at 3 k-points) on 16 vCPUs.", "Together these used 6.5 vCPU-hours."]}}